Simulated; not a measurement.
{"formula": "CaCuN", "space_group": "P4_2/mmc", "property": "point defect", "of": {"defect": "Si on N's site"}, "method": {"name": "HSE06 supercell at one k-point, with the atoms held where r²SCAN left them after a search in PBEsol, and corrected for its size", "program": "VASP 6.6.1, with our DFT code for the band gap and the permittivities, and pydefect 0.10.1 for the correction"}, "notes": ["Charges from +3 to −1 were calculated, in a supercell of 48 atoms whose images lie 10.0 Å apart. There, at one mean-value k-point, away from Γ, VASP relaxed 15 defect structures with PBEsol, and then, with r²SCAN, the best at each charge that the defect held. A relaxation stops, often at its first step in the second functional, once it is predicted to gain under 4 meV more in the first or 8 meV in the second, and that gain is counted. One that runs out of steps may have up to 50 meV left. The size correction (after Kumagai and Oba) uses a static permittivity of 12.2 to 17.6 by axis, from our DFT code's perturbation theory with r²SCAN. That functional gives this crystal a direct gap of only 0.51 eV, so the permittivity is a rough one, from a coarse k-mesh that avoids the points of high symmetry.", "Each charge's spin was chosen at a k-point that splits degenerate levels, and in PBEsol unless another came close there, so a higher one may be the true one. Only the nearest neighbours are listed, so longer bonds may be left out."], "caution": "Some of these results are doubtful; see the notes after them.", "structure": {"cell": {"a": 3.667, "c": 6.755}, "sites": [["Ca", "2e", 0, 0, 0.25], ["Cu", "2b", 0.5, 0.5, 0], ["N", "2c", 0, 0.5, 0]], "relaxed_in": "r²SCAN", "starting_structure": "a calculated one from the Alexandria database"}, "values": {"host_band_gap_eV": 1.38, "stable_charges": [0, -1], "further_charges_may_be_stable": true, "transition_levels": [{"charges": "0/-1", "above_valence_band_eV": 0.96, "below_conduction_band_eV": 0.43}]}, "ground_state": {"method": "r²SCAN", "program": "our DFT code", "energy_above_hull_meV_per_atom": 0, "magnetic_order": "none"}, "notes_on_the_results": {"notes": ["VASP then ran HSE06 on four of the defect's structures and on the perfect cell, with the atoms held. Those are the states that were stable in r²SCAN or might become so, and the hybrid hasn't tested any other charge. The valence-band top is the perfect cell's highest level, moved by r²SCAN's step from its k-point to the true top, and the gap of 1.4 eV is HSE06's by our DFT code.", "A charge of +1 isn't counted, since its last carriers may belong to the host, and stay near the defect only in so small a cell. But it may be a real state of the defect.", "As the Fermi level rises through the gap, the defect's charge seems to go from +1 to 0, then −1. (+1/0) isn't settled, and came out 0.45 eV above the valence-band top and 0.94 eV below the conduction-band bottom. (0/−1) lies 0.96 eV above the valence-band top and 0.43 eV below the conduction-band bottom.", "Counting from the valence-band top, the study from r²SCAN's energies, in the same gap, has (0/−1) at 1.09 eV.", "At a charge of −1, it has 2 Cu at 2.11 Å and 4 Ca at 2.70 to 2.85 Å, where N had 2 Cu at 1.83 Å and 4 Ca at 2.49 Å, and lies 0.3 Å off the site. At a charge of 0, with one unpaired electron, it has 2 Cu at 2.10 Å and 4 Ca at 2.70 to 2.84 Å, where N had 2 Cu at 1.83 Å and 4 Ca at 2.49 Å, and lies 0.3 Å off the site. At a charge of +1, with two unpaired electrons, it has 2 Cu at 2.04 Å and 4 Ca at 2.80 Å, where N had 2 Cu at 1.83 Å and 4 Ca at 2.49 Å.", "The remaining notes are on the crystal's structure and ground state.", "In r²SCAN, a gap as narrow as this crystal's is often half the real one, or less."], "on_the_method": {"known_error": "Only two deep acceptors' levels were checked, which were 0.06 and 0.13 eV deeper than measured."}}, "run_times": {"this_property": ["Our DFT code, r²SCAN single point (6 atoms, 100 k-points): 5 s on 4 vCPUs (Intel Xeon).", "Our DFT code, HSE06 single point with band energies (6 atoms, 216 k-points, bands at 2 k-points): 54 s on 16 vCPUs (Intel Xeon).", "Our DFT code, r²SCAN single point with band energies (6 atoms, 216 k-points, bands at 4 k-points): 5 s on 4 vCPUs (Intel Xeon).", "Our DFT code, r²SCAN DFPT permittivity and Born charges with their ground state (6 atoms, 108 k-points): 2.1 min on 4 vCPUs (Intel Xeon).", "Our DFT code, r²SCAN DFPT Γ-point phonons with their ground state (6 atoms, 108 k-points): 4.4 min on 4 vCPUs (Intel Xeon).", "pydefect, finite-size charge corrections, 18 runs: 2 to 3 s each on 4 vCPUs (AMD EPYC), summing to 37 s.", "Its runs, timed or not, include those on the perfect crystal, and the semilocal search for the defect's structures."]}}